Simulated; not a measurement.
{"step": "CHNH* → HCN* + H*", "face": "RhAl(110)", "about": "Part of a network of reactions for the thermal atomic layer deposition of RhAl on itself. The slab was cut from the crystal at rev-vdW-DF2's lattice (a = 2.990 Å), and is 6.4 Å thick, with its lowest 50% of atoms held and Al and Rh outermost. In rev-vdW-DF2 it had the lowest surface energy of 8 endings of 5 low-index faces that aren't polar, each in its smallest cell, at chemical potentials midway between those of the film's equilibria with its two neighbouring solids. In rev-vdW-DF2's tests of this slab with Cl, CO and an adatom, a finer k-mesh than the energies' moved an energy of adsorption by up to 0.04 eV (2.3%), a wider cell (where the site was the same) by 0.009 eV (0.5%), and more held layers by 0.06 eV (3.7%), where the percentages are of those energies' mean size.", "method": "Plane-wave PAW DFT in our DFT code. rev-vdW-DF2 made the structures and vibrations, from starts that learned potentials proposed, and r²SCAN+rVV10, optB88-vdW and RPBE are single points on those structures. optB88-vdW is close kin to rev-vdW-DF2, so their agreement shows little, and RPBE has no dispersion, so it binds large fragments too weakly. A star marks what is adsorbed. Each fragment is alone in its cell on a clean face, where a film that grows is crowded and rough. Energies are electronic, with no zero-point energy unless they say so. The slab is Al32Rh32, with its lowest 32 atoms held, in a cell of 1.01 nm² by 22.5 Å, with a dipole correction. Its k-mesh is 2×2 shifted for structures and 3×3 for energies, which are extrapolated from a Gaussian smearing of 0.2 eV. Each energy had a search for lower electronic states. rev-vdW-DF2's also tested for a magnet, and the other methods have spin only where it found one. Wavenumbers are with the slab held still, so by the reduced mass the stretch of a bond to one of its atoms is too low, by up to about half where that atom is much the lighter. Reactants and products are each at their lowest found, and apart, from runs that aren't among those timed here. Atoms count as bonded within 1.22 times the sum of their covalent radii plus 0.1 Å, and hollows of different stacking aren't told apart.", "search": "The learned potential PET-MAD began 18 scans and 40 guesses with the bonds half made, and refined the lowest, which it also tried at 24 other places. Another learned potential climbed from 32 copies of the lowest tops. DFT tried 4 of the lowest paths, and a lower one may exist. Moves between sites and conformers are taken to be faster than the step. One calculator jumped between all these structures, which is the likely cause of any warning on its trajectory's energy.", "known_errors": ["Against 15 barriers of small molecules on Ru, Rh, Ir and NiAl, derived from measurements (three are those of functionals that match molecular beams, one of them RPBE), the mean absolute error was 0.41 eV (46% of the mean size) in rev-vdW-DF2, 0.50 (55%) in r²SCAN+rVV10, 0.35 (39%) in optB88-vdW and 0.16 (18%) in RPBE. On average rev-vdW-DF2 put the 7 from the gas 0.56 eV (77%) too low, the 5 splittings on the surface 0.29 eV (31%) too low and the 3 recombinations 0.28 eV (22%) too high. In rev-vdW-DF2, 29 differences between them of over 0.2 eV (0.87 on average) were 58% off, and 86% had the right sign. So rev-vdW-DF2 missed our pass mark (0.2 eV and 25%, with differences under 50% off and 85% right in sign). RPBE met it. Trends between faces are barely tested. No measured case had a halogen, a precursor or a large ligand, or was on Mo or a silicide.", "A random 162 steps were searched again on PET-MAD alone, about three times as hard and from another seed. In rev-vdW-DF2 its top was over 0.1 eV lower (about 14% of a typical barrier) in 24, and that much higher in 11. Only 10 of the lower ones were converged saddles that lead to the products, and those were at most 0.5 eV lower.", "As a test of the program alone, VASP made r²SCAN+rVV10 single points on the same structures for 1099 steps of smaller fragments without spin. Its barriers differed from our DFT code's by a mean 0.004 eV (0.6% of their mean size), and by at most 0.03."], "outcome": "The top is a saddle that was converged on DFT's forces, with a negative curvature along its mode. DFT relaxations from its two sides gave the structures before and after it. Those could stop at 0.05 eV/Å, so either may be a shelf and no true minimum.", "top_above_the_reactants_eV": {"rev-vdW-DF2": 1.53, "r²SCAN+rVV10": 1.63, "optB88-vdW": 1.52, "RPBE": 1.36, "range": "0.27 eV, 18% of their mean size (0.11 eV without RPBE)"}, "reaction_energy_eV": {"rev-vdW-DF2": 0.13, "r²SCAN+rVV10": 0.04, "optB88-vdW": 0.18, "RPBE": 0.22, "range": "0.18 eV, 126% of their mean size (0.14 eV without RPBE)", "signs": "agree"}, "rates": {"about": "By transition-state theory, at kT/h over the highest in free energy of the top and the two sides, with no tunnelling, diffusion or count of equivalent paths. Where two fragments meet, a constant is per site, and is to be multiplied by both coverages. The adsorbate's atoms vibrate harmonically on a rigid slab, with imaginary modes and those under 50 cm⁻¹ raised to that, which understates the entropy of what is loosely bound.", "°C": [200, 300, 400], "forward": {"rev-vdW-DF2_zero_point_change_to_the_top_eV": -0.26, "rev-vdW-DF2_prefactor_over_the_top_at_300_°C_per_s": "7.1e+13", "log10_rate_constant_per_s": {"rev-vdW-DF2": [0.2, 2.7, 4.5], "r²SCAN+rVV10": [-0.9, 1.8, 3.7], "optB88-vdW": [0.4, 2.8, 4.6], "RPBE": [2.0, 4.2, 5.7], "range": [2.9, 2.4, 2.0], "range_without_RPBE": [1.3, 1.0, 0.9]}}, "backward": {"rev-vdW-DF2_zero_point_change_to_the_top_eV": -0.07, "rev-vdW-DF2_prefactor_over_the_top_at_300_°C_per_s": "4.3e+13", "log10_rate_constant_per_s": {"rev-vdW-DF2": [-0.6, 1.9, 3.7], "r²SCAN+rVV10": [-2.7, 0.2, 2.3], "optB88-vdW": [0.1, 2.5, 4.2], "RPBE": [2.1, 4.2, 5.7], "range": [4.8, 4.0, 3.4], "range_without_RPBE": [2.8, 2.3, 1.9]}}}, "in_rev-vdW-DF2": {"apart": {"CHNH*": "C to 2 Rh; N to 1 Al and 1 Rh", "HCN*": "C to 1 Al and 2 Rh; N to 1 Al and 2 Rh", "H*": "H to 1 Al and 2 Rh"}, "along_the_path": {"before": {"eV_against_the_top_on_the_structures_mesh": -0.54, "parting_N3–H4_Å": 1.05, "bonded": "C to 1 Rh"}, "top": {"eV_against_the_top_on_the_structures_mesh": 0.0, "parting_N3–H4_Å": 1.63, "bonded": "C to 1 Rh; H to 1 Rh"}, "after": {"eV_against_the_top_on_the_structures_mesh": -1.25, "parting_N3–H4_Å": 2.99, "bonded": "C to 1 Al and 2 Rh; H to 1 Al and 2 Rh; N to 1 Al; H to 1 Rh"}}, "at_the_top": {"bonds_to_the_slab_Å": {"C1–Rh(s)": [2.09], "H4–Rh(s)": [1.74]}, "own_bonds_Å": {"C1–H2": 1.12, "C1–N3": 1.23}, "bader_charge_e": -0.51, "bader_charges_e": {"C1": 0.48, "H2": 0.12, "N3": -1.05, "H4": -0.06}, "work_function_eV": {"clean": 5.05, "with_it": 5.14}, "d_band_centre_of_the_bonded_atoms_when_clean_eV": -1.61, "largest_move_of_a_slab_atom_Å": 0.11, "wavenumbers_cm-1": "455i 47 232 242 292 539 613 700 828 934 1684 2817", "structure_Å": "C1 0.00 0.00 1.80; H2 -0.81 0.56 2.32; N3 0.88 -0.65 2.37; H4 1.86 -1.29 1.25; Rh(s) -0.74 0.58 -0.08; Rh(s) 2.70 -1.86 -0.17"}}, "notes": ["Past the top further bonds part, to give CN* + 2 H*, so the path doesn't end at the equation's products, and any backward rate follows only from detailed balance."], "run_times": ["a search for a fragment's poses with the learned potential PET-MAD (68 atoms): 122 s on 16 vCPUs (AMD EPYC).", "a search for a step's saddles with the learned potential PET-MAD (68 atoms): 544 s on 16 vCPUs (AMD EPYC).", "rev-vdW-DF2 search for a saddle and its ends in our DFT code, with the learned potential PET-MAD choosing the steps, 2 runs (68 atoms): 596 to 983 s each on 16 vCPUs (AMD EPYC).", "rev-vdW-DF2 relaxation of a slab in our DFT code (64 atoms): 21 s on 16 vCPUs (AMD EPYC).", "rev-vdW-DF2 single point on a slab in our DFT code, with a search for lower electronic states, 3 runs (64 to 68 atoms): 12 to 151 s each on 16 vCPUs (AMD EPYC).", "r²SCAN+rVV10 single point on a slab in our DFT code, with a search for lower electronic states, 2 runs (64 to 68 atoms): 55 to 85 s each on 16 vCPUs (AMD EPYC).", "optB88-vdW single point on a slab in our DFT code, with a search for lower electronic states, 2 runs (64 to 68 atoms): 19 to 41 s each on 16 vCPUs (AMD EPYC, Intel Xeon).", "RPBE single point on a slab in our DFT code, with a search for lower electronic states, 2 runs (64 to 68 atoms): 16 to 45 s each on 16 vCPUs (AMD EPYC, Intel Xeon).", "searches for saddles and their ends with a learned potential, and not DFT (68 atoms): 15 s on one shared H100.", "rev-vdW-DF2 force constants of an adsorbate by finite differences in our DFT code (68 atoms): 205 s on 16 vCPUs (AMD EPYC)."]}